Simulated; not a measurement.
{"formula": "Hf3NbAl2C2", "space_group": "P3m1", "property": "optical response and colour of a metal", "method": {"name": "r²SCAN", "program": "dft", "known_error": "In our tests on 21 metals, its reflectance near 633 nm missed the measured one by 4 percentage points in the median, but by 19 to 28 in copper, TiN and AuAl₂, and in an earlier test by 38 in VN."}, "notes": ["The spectrum is that of independent particles, without local fields or spin–orbit coupling. The free electrons' damping isn't calculated, but taken as 0.1 eV. The transitions between bands are smeared by 0.1 eV, and their lifetimes, which would smooth peaks and dips, are left out.", "A reflectance is a flat surface's at normal incidence, and the colour is that of its mirror reflection in daylight. They and ε are means over polarisations. The film is free-standing and has that mean ε, and the sunlight is AM1.5G. The sphere is far smaller than the wavelength, and a value for a range is a mean over photon energy.", "The lowest plasmon is taken as the first energy at which ε₁ rises through zero with an ε₂ under 2, or under 5 if that zero is sharp. The strongest peak of energy loss can lie far higher. Over 8 eV ε₁ often grazes zero, so the plasmon can be many eV wide, and another zero could have counted. Its energy hasn't been tested against measurement."], "structure": {"cell": {"a": 3.214, "c": 14.282}, "sites": [["Hf", "1a", 0, 0, 0], ["Hf", "1a", 0, 0, 0.3289], ["Hf", "1b", "1/3", "2/3", 0.5067], ["Nb", "1b", "1/3", "2/3", 0.8254], ["Al", "1a", 0, 0, 0.6702], ["Al", "1b", "1/3", "2/3", 0.1647], ["C", "1c", "2/3", "1/3", 0.4171], ["C", "1c", "2/3", "1/3", 0.9109]], "relaxed_in": "r²SCAN", "starting_structure": "a calculated one, made by putting other elements into a structure from the Materials Project or the Crystallography Open Database and relaxing it with the learned potential PET-OMat"}, "values": {"unscreened_plasma_energy_of_free_electrons_eV": 3.49, "least_unscreened_plasma_energy_over_polarisations_eV": 2.51, "polarisation_of_plasmon_and_onset": "across c", "lowest_plasmon_eV": 17.75, "interband_onset_eV": null, "reflectance_percent": {"450 nm": 44, "550 nm": 45, "633 nm": 47, "650 nm": 47}, "permittivity_at_633_nm": {"ε1": 3.9, "ε2": 16}, "interband_ε2": {"0.5 eV": 44, "0.75 eV": 34, "1 eV": 25, "1.25 eV": 20, "1.5 eV": 20, "2 eV": 15, "3 eV": 15, "5 eV": 9.5}, "colour_CIELAB": {"L*": 73, "a*": 2, "b*": 1, "C*": 2}, "sunlight_absorbed_by_an_opaque_piece_percent": 49, "daylight_through_a_10_nm_film_percent": 29, "width_of_hyperbolic_range_eV": 0.0, "absorption_of_a_small_sphere_in_water_um2_per_um3": {"400 to 700 nm": 14, "700 to 1350 nm": 6.1}, "mean_interband_ε2_from_800_to_2500_nm": 27}, "ground_state": {"method": "r²SCAN", "program": "dft", "energy_above_hull_meV_per_atom": 57, "magnetic_order": "none"}, "notes_on_the_results": {"notes": ["The free electrons' plasma energy is 3.49 eV (3.9 across c and 2.5 along c). The plasmon is given for light polarised across c, where the crystal conducts best. That polarisation's ε₁ first rises through zero at 1.14 eV, but with an ε₂ of 25 that is too damped to count as a plasmon. The lowest zero that is sharp, or has little loss, is the plasmon at 17.75 eV.", "For light polarised across c, the ε₂ of the transitions between bands is already over 1 at 0.3 eV, the lowest energy that is looked at, so no onset is given. A clear window, in which it stays under 1 just above the plasmon, is looked for only where the plasmon lies under 5 eV.", "At 633 nm, depending on the polarisation, it reflects 48% across c and 45% along c, a contrast of 2 points by the unrounded values.", "The absorption of a small sphere of it in water has no strong, clear peak between 0.5 and 5 eV, but rises to 46 μm² per μm³ by 5 eV. The sphere's plasmon needs ε₁ near −3.5 and a small ε₂.", "From 5.26 eV to 6.37 eV, ε₁ is negative for one polarisation and positive for another, and that is the widest of several such stretches. But to count as hyperbolic it has to be larger in size than ε₂ in both, and no such range is 0.05 eV wide. Within that stretch it comes nearest at 6.00 eV, where ε is −2.1 + 8.7i across c and 1.9 + 9.6i along c."]}, "run_times": {"this_property": ["r²SCAN single point with independent-particle optics (8 atoms, 576 k-points, 113 bands, k·p interpolation between the k-points): 81 s on 4 vCPUs (AMD EPYC)."]}}